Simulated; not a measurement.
{"formula": "CsSrCuF6", "space_group": "Imma", "property": "refractive index and optical absorption", "method": {"name": "r²SCAN by independent particles, moved to HSE06's gap, without excitons, local fields, phonons or spin–orbit coupling", "program": "dft", "known_error": "We have no test on magnets, and in our tests on 54 other crystals with direct gaps over 1.2 eV, it missed the refractive index measured below the gap by 3% on average."}, "notes": ["The onsets share the error of HSE06's gap. In our tests on 44 magnetic insulators of 3d metals, HSE06 missed the measured gap, mostly an edge of absorption, by 0.7 eV on average, and was usually too wide.", "Coordinates of k are in the reciprocal axes of the conventional cell.", "The remaining notes are on the crystal's structure and ground state.", "r²SCAN can choose the wrong magnetic order, or give one to a crystal that really has none."], "caution": "Some of these results are doubtful; see the notes after them.", "values": {"refractive_index_at_long_wavelengths": 1.57, "electronic_permittivity": 2.48, "refractive_index_at_589_nm": 1.61, "refractive_index_at_589_nm_by_polarisation": {"along a": 1.65, "along b": 1.58, "along c": 1.59}, "birefringence_at_long_wavelengths": 0.045, "birefringence_at_589_nm": 0.063, "abbe_number": 20, "onset_of_direct_absorption_at_1_per_μm_eV": 3.63, "onset_above_band_gap_eV": 0.03, "onset_of_direct_absorption_at_10_per_μm_eV": 4.26, "direct_absorption_at_589_nm_per_μm": 0, "efficiency_of_an_ideal_solar_cell_0.5_μm_thick_by_direct_absorption_percent": 0.7}, "structure": {"cell": {"a": 7.418, "b": 8.128, "c": 10.229}, "sites": [["Cs", "4e", 0, 0.25, 0.5996], ["Sr", "4a", 0, 0, 0], ["Cu", "4c", 0.25, 0.25, 0.25], ["F", "4e", 0, 0.25, 0.2026], ["F", "4e", 0, 0.25, 0.8855], ["F", "16j", 0.2232, 0.0864, 0.378]], "relaxed_in": "r²SCAN", "starting_structure": "a calculated one from the Alexandria database"}, "ground_state": {"method": "r²SCAN", "program": "dft", "energy_above_hull_meV_per_atom": 9, "magnetic_order": "antiferromagnetic"}, "notes_on_the_results": {"notes": ["Every transition is moved up by 2.15 eV, which makes the least direct gap 3.60 eV, as in HSE06. That is also its band gap.", "The transition across r²SCAN's least direct gap, at the zone-boundary point k = (0.5, 0, 0.5), is forbidden or nearly so: its Kane energy 2|p|²/m is under 0.01 eV. No transition at that point up to 3.0 eV higher has a mean Kane energy of 1 eV.", "Some polarisation reaches 1 per μm at 3.62 eV, and each has done so by 4.06 eV. But they don't all reach it at once until 4.27 eV. By axis, it is first reached at 4.06 eV along a, 3.65 eV along b and 3.62 eV along c.", "Up to 11 eV, the mean ε₂, smoothed by 0.1 eV, has 6 peaks, of which the lowest in energy and the most prominent are 0.26 at 3.8 eV, 2.7 at 4.4 eV, 2.4 at 6.3 eV and 1.1 at 7.0 eV.", "The shift exceeds the gap that it corrects, so the strength of the absorption near the edge is uncertain. Where that absorption is strong, the index is uncertain too, even at long wavelengths. In a magnet one shift for all transitions is crude, and those within an ion's own shell, which colour many such crystals, are missing.", "The remaining notes are on the crystal's structure and ground state.", "Without a U, the gap in r²SCAN of a compound with moments on an open d shell can be several times too narrow."]}, "run_times": {"this_property": ["HSE06 single point with band energies (18 atoms, 3×3×3 k-mesh, bands at 5 k-points, spin-polarised): 54 s on 16 vCPUs (Intel Xeon).", "r²SCAN single point with independent-particle optics (18 atoms, 5×5×5 k-mesh, 153 bands, k·p interpolation between the k-points, spin-polarised): 52 s on 16 vCPUs (Intel Xeon).", "r²SCAN single point with independent-particle optics (18 atoms, 5×5×5 k-mesh, 1 k-point for the optics, 35 empty bands, spin-polarised): 50 s on 16 vCPUs (Intel Xeon).", "Together these used 42 vCPU-minutes."]}}